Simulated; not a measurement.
{"formula": "CdGeAs2", "space_group": "I-42d", "property": "relaxed structure and ground state", "method": {"name": "LDA", "program": "dft", "in_general": "The crystal is relaxed with density functional theory in a plane-wave PAW code, using LDA, the local density approximation, with spin. DFT starts from a learned potential's guess (PET-MAD or PET-OMat) where that lies near the starting structure, and from the starting structure too where the guess goes far. A few collinear magnetic orders are tried wherever a moment survives, and the relaxation keeps the starting symmetry unless such an order lowers it. All this is at 0 K, for perfectly ordered crystals, without zero-point energy, spin–orbit coupling, a Hubbard U or long-range dispersion forces.", "caveats": ["Its PAW files were made for PBE, and in tests two programs' LDA formation energies typically differed by 0.01 eV per atom, and by 0.02 in oxides."]}, "values": {"volume_Å3_per_atom": 24.22, "density_g_per_cm3": 5.74, "formation_energy_eV_per_atom": -0.053, "band_gap_eV": 0.0, "magnetic_order": "none"}, "structure": {"cell": {"a": 5.876, "c": 11.224}, "sites": [["Cd", "4a", 0, 0, 0], ["Ge", "4b", 0, 0, 0.5], ["As", "8d", 0.274, 0.25, 0.125]], "relaxed_in": "LDA", "starting_structure": "a calculated one from the Materials Project", "before_relaxation": {"space_group": "I-42d", "cell": {"a": 5.978, "c": 11.329}, "sites": [["Cd", "4a", 0, 0, 0], ["Ge", "4b", 0, 0, 0.5], ["As", "8d", 0.2788, 0.25, 0.125]]}}, "notes_on_the_results": {"notes": ["Relaxed CdGeAs₂: space group I-42d, 8 atoms in the primitive cell, 24.22 Å³ per atom, 5.74 g/cm³", "Neighbours: Cd has 4 As at 2.59 Å [CdAs₄ tetrahedron, angles 107 to 114°]. Ge has 4 As at 2.43 Å [GeAs₄ tetrahedron]. As has 2 Ge at 2.43 Å and 2 Cd at 2.59 Å.", "Formation energy: −0.053 eV per atom, from hcp Cd (space group P6_3/mmc), Ge (space group Fd-3m) and grey As (space group R-3m).", "Magnetism: no moments survive from a start with parallel spins.", "Band gap (LDA): none, or under 0.05 eV, as the valence and conduction bands touch or nearly do. They are at most 0.02 eV apart, and the search goes no further. The density of states at the Fermi level, averaged over about 0.1 eV, is under 0.02 per eV per atom."]}, "run_times": {"this_calculation": ["LDA single point, 5 runs (8 atoms): from 3 s (75 k-points, light settings) to 16 s (75 k-points, spin-polarised) on 4 vCPUs (AMD EPYC), summing to 40 s.", "LDA relaxation (8 atoms, 5×5×5 k-mesh, 4 steps): 39 s on 4 vCPUs (Intel Xeon).", "LDA single point with band energies, 4 runs (8 atoms, 147 k-points): from 4 s (bands at 6 k-points) to 17 s (bands at 70 k-points) on 4 vCPUs, summing to 43 s.", "LDA single point with band energies (8 atoms, 147 k-points, bands at 337 k-points): 30 s on 16 vCPUs (Intel Xeon).", "Together these used 16 vCPU-minutes."]}}